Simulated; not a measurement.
{"formula": "GaAlP2", "space_group": "R3m", "property": "point defect", "of": {"defect": "interstitial H"}, "method": {"name": "HSE06 supercell at one k-point, with the atoms held where r²SCAN left them after a search in PBEsol, and corrected for its size", "program": "VASP 6.6.1, with our DFT code for the band gap and the permittivities, and pydefect 0.10.1 for the correction", "known_error": "Hydrogen's levels were 0.09 eV from measured ones on average in eight semiconductors."}, "notes": ["Charges from +1 to −1 were calculated, in a supercell of 48 atoms whose images lie 10.2 Å apart. There, at one mean-value k-point, away from Γ, VASP relaxed twelve defect structures with PBEsol, and then, with r²SCAN, the best at each charge that the defect held. A relaxation stops, often at its first step in the second functional, once it is predicted to gain under 4 meV more in the first or 8 meV in the second, and that gain is counted. One that runs out of steps may have up to 50 meV left. The size correction (after Kumagai and Oba) uses a static permittivity of 10.4 to 10.5 by axis.", "Only its likeliest places were calculated, so a lower one may have been missed. Only the nearest neighbours are listed, so longer bonds may be left out.", "The remaining notes are on the crystal's structure and ground state.", "The gap in r²SCAN is typically 20 to 30% too narrow, by our tests."], "values": {"host_band_gap_eV": 2.26, "stable_charges": [1, -1], "transition_levels": [{"charges": "+1/-1", "above_valence_band_eV": 1.19, "below_conduction_band_eV": 1.07}]}, "structure": {"cell": {"a": 3.866, "c": 18.936}, "sites": [["Ga", "3a", 0, 0, 0], ["Al", "3a", 0, 0, 0.4997], ["P", "3a", 0, 0, 0.125], ["P", "3a", 0, 0, 0.6249]], "relaxed_in": "r²SCAN", "starting_structure": "a guess, made by putting other elements into another crystal's structure, and relaxing or resizing it with learned potentials"}, "ground_state": {"method": "r²SCAN", "program": "our DFT code", "energy_above_hull_meV_per_atom": 3, "magnetic_order": "none"}, "notes_on_the_results": {"notes": ["VASP then ran HSE06 on three of the defect's structures and on the perfect cell, with the atoms held. Those are the states that were stable in r²SCAN or might become so, and the hybrid hasn't tested any other charge. The valence-band top is the perfect cell's highest level, moved by r²SCAN's step from its k-point to the true top, and the gap of 2.3 eV is HSE06's by our DFT code.", "As the Fermi level rises through the gap, the defect's charge goes from +1 to −1. (+1/−1) lies 1.19 eV above the valence-band top and 1.07 eV below the conduction-band bottom. It takes more than one electron at once (negative U), and there the charge 0 lies 0.78 eV higher.", "Counting from the valence-band top, the study from r²SCAN's energies, in the same gap, has (+1/−1) at 1.18 eV.", "At a charge of +1, it has 1 P at 1.40 Å. At a charge of −1, it has 3 Al at 1.96 to 2.08 Å."]}, "run_times": {"this_property": ["Our DFT code, r²SCAN single point (4 atoms, 108 k-points): 4 s on 4 vCPUs (AMD EPYC).", "Our DFT code, HSE06 single point with band energies (4 atoms, 108 k-points, bands at 1 k-point): 13 s on 16 vCPUs (AMD EPYC).", "Our DFT code, r²SCAN single point with band energies (4 atoms, 256 k-points, bands at 4 k-points): 3 s on 4 vCPUs (AMD EPYC).", "Our DFT code, r²SCAN DFPT Γ-point phonons, permittivity and Born charges with their ground state (4 atoms, 196 k-points, further k-points of its own for the field's response): 23 s on 4 vCPUs (AMD EPYC).", "pydefect, finite-size charge corrections, 14 runs: 1 to 3 s each on 4 vCPUs, summing to 29 s.", "Its runs, timed or not, include those on the perfect crystal, and the semilocal search for the defect's structures."]}}